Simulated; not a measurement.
{"formula": "RbKYb2P2", "space_group": "P4mm", "property": "spin–orbit splittings at the band edges", "method": {"name": "r²SCAN with spin–orbit coupling", "program": "dft", "known_error": "In our tests on 11 semiconductors with no atom heavier than tellurium, r²SCAN's split-off energies were typically 5% under the measured ones (in Carrier and Wei, arXiv:cond-mat/0403409), while its gaps are usually too narrow, and its spin splittings have had only one test against measurement (Sakano et al., arXiv:1205.3005)."}, "notes": ["The bands, and so the gap, were made self-consistent with spin–orbit coupling, with no atom moved.", "The remaining notes are on the crystal's structure and ground state.", "r²SCAN binds trivalent Yb too weakly, by about 0.6 eV for each Yb atom beyond its usual error, and divalent YbCl₂ by 0.4, in our tests against measurement.", "r²SCAN puts ytterbium's filled 4f states too high, so the real gap may be much wider than r²SCAN's.", "With spin–orbit coupling a gap in r²SCAN+rVV10 is usually too narrow, so it needn't be nearer the real one than the gap without."], "values": {"r²SCAN_gap_without_the_coupling_eV": 0.15, "r²SCAN_gap_with_the_coupling_eV": 0.0}, "structure": {"cell": {"a": 4.92, "c": 7.656}, "sites": [["Rb", "1a", 0, 0, 0], ["K", "1b", 0.5, 0.5, 0.242], ["Yb", "2c", 0.5, 0, 0.6204], ["P", "1a", 0, 0, 0.4397], ["P", "1b", 0.5, 0.5, 0.8053]], "relaxed_in": "r²SCAN+rVV10", "starting_structure": "a calculated one from the Open Quantum Materials Database"}, "ground_state": {"method": "r²SCAN+rVV10", "program": "dft", "energy_above_hull_meV_per_atom": 69, "magnetic_order": "none"}, "notes_on_the_results": {"notes": ["With the coupling any gap is under 0.05 eV in this functional, so there are no band edges to tell of.", "The remaining notes are on the crystal's structure and ground state.", "Spin–orbit coupling takes the ground state's density of states at the Fermi level from 0.00 to 3.88 per eV per atom."]}, "run_times": {"this_property": ["r²SCAN single point, 2 runs (6 atoms): 11 s (75 k-points) and 17 s (192 k-points) on 4 vCPUs (Intel Xeon).", "r²SCAN single point with band energies, 2 runs (6 atoms, 128 k-points): 21 s (bands at 28 k-points) and 41 s (bands at 89 k-points) on 4 vCPUs (Intel Xeon).", "r²SCAN+SOC single point with band energies (6 atoms, 96 k-points, with a search for the band edges over many further k-points): 44 s on 16 vCPUs (Intel Xeon).", "Together these used 18 vCPU-minutes."]}}